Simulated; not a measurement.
{"formula": "Y3Rh", "space_group": "Pnma", "property": "electron–phonon coupling and superconductivity", "method": {"name": "An attempt at harmonic phonons and their coupling to the electrons by linear response in r²SCAN, without spin–orbit coupling", "program": "dft", "known_error": "In our tests, several metals that have been made had an imaginary phonon in PBEsol, and of the 48 that didn't, three had one in r²SCAN."}, "notes": ["The run wasn't on the structure given, but on the one to which it relaxes again in r²SCAN without moments."], "caution": "The crystal's structure or ground state is in some doubt; see the notes after the results.", "structure": {"cell": {"a": 7.149, "b": 9.6, "c": 6.356}, "sites": [["Y", "4c", 0.0392, 0.25, 0.1407], ["Y", "8d", 0.1726, 0.0652, 0.6749], ["Rh", "4c", 0.3807, 0.25, 0.9435]], "relaxed_in": "r²SCAN", "starting_structure": "a calculated one from the Materials Project"}, "values": {"electron_phonon_coupling_lambda": null, "superconducting_temperature_K": null}, "ground_state": {"method": "r²SCAN", "program": "dft", "energy_above_hull_meV_per_atom": 0, "magnetic_order": "ferromagnetic"}, "notes_on_the_results": {"notes": ["No value is given. The ground state has moments, which a run in PBEsol didn't keep, and this calculation is of the crystal without them.", "In r²SCAN it has an imaginary harmonic phonon, of 1.3i meV at Γ, which is small enough to be an error of the meshes or the functional. In that phonon, Rh has 57% of the atoms' mean square displacement and Y 43%. That displacement is 57% along b and 37% along c. Of the mean square motion between Rh and its nearest neighbours (Y), 3% is along the bonds and the rest across them. There were 2 runs, in which the phonons' mesh, the k-points and the Fermi surface's mesh stood for supercells of the following widths. At 12, 36 and 95 Å, a calculated phonon was imaginary, at 1.3i meV. At 12, 48 and 95 Å, the same happened.", "The remaining notes are on the crystal's structure and ground state.", "DFT often gives a metal weak moments that the real one lacks, so this one's may not be real."]}, "run_times": {"this_property": ["r²SCAN single point (16 atoms, 24 k-points): 11 s on 4 vCPUs (Intel Xeon).", "r²SCAN single point (16 atoms, 240 k-points): 14 s on 16 vCPUs (Intel Xeon).", "r²SCAN relaxation (16 atoms, 96 k-points, 6 steps): 30 s on 16 vCPUs (Intel Xeon).", "r²SCAN DFPT electron–phonon coupling with its ground state, Boltzmann resistivity and Eliashberg equations, completed despite an imaginary phonon, 2 runs (16 atoms, 4-point q-mesh, 2,048-point fine k- and q-mesh): 92 min (256 k-points) and 94 min (108 k-points) on 60 vCPUs (AMD EPYC).", "Together these used 186 vCPU-hours."]}}